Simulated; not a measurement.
{"formula": "SrTa2O6", "space_group": "Pnma", "property": "an insulator's quasiparticle gap, as photoemission measures it", "method": {"name": "a repeat of G₀W₀, starting from the crystal as relaxed in r²SCAN", "program": "VASP 6.6.1", "settings": {"start": "r²SCAN"}, "as_run": ["G₀W₀ was repeated only on a coarser k-mesh and with the smaller bases, with no estimate of the repeat's own error. The corrections for finer meshes and for the largest basis are our DFT code's in both results, and are unchecked."], "by_quantity": ["band gap, least direct gap: G₀W₀ from r²SCAN"], "the_first_calculation_in_general": "One step of many-body perturbation theory corrects a starting functional's band edges for screened exchange and correlation. Excitons, phonons and spin–orbit coupling, which usually lower absorption edges, are left out. Started from r²SCAN it averaged 0.1 eV above 24 simple solids' measured gaps, and started from HSE06 0.3, scattering by 0.2. From r²SCAN, shallow filled d levels left gaps too narrow, by 1.4 eV in CuCl and 0.5 in ZnO, probably partly because our basis is incomplete. Our DFT code calculates the quasiparticle levels. Our own scripts extrapolate them in plane waves and k-points, interpolate the corrections onto the crystal's denser bands, and for heavy atoms may estimate spin–orbit coupling from its effect in r²SCAN."}, "notes": ["VASP repeated G₀W₀ from r²SCAN on the ground state's structure, with its own PAW files, on 2 k-points. VASP also repeated the runs that extrapolate the basis, up to a cutoff of 165 eV in the screening, on a coarse mesh. The corrections for finer meshes and higher cutoffs are our DFT code's."], "caution": "Some of these results are doubtful; see the notes after them.", "values": {"band_gap_by_G₀W₀_from_r²SCAN_in_eV": 5.33, "least_direct_gap_by_G₀W₀_from_r²SCAN_in_eV": 5.33, "excess_of_the_least_direct_gap_over_the_band_gap_by_G₀W₀_from_r²SCAN_in_eV": 0}, "structure": {"cell": {"a": 11.044, "b": 7.638, "c": 5.625}, "sites": [["Sr", "4c", 0.0394, 0.25, 0.0378], ["Ta", "8d", 0.1426, 0.5043, 0.5354], ["O", "4c", 0.1461, 0.25, 0.4695], ["O", "4c", 0.3702, 0.25, 0.1384], ["O", "8d", 0.0242, 0.5337, 0.2819], ["O", "8d", 0.2134, 0.0489, 0.859]], "relaxed_in": "r²SCAN", "starting_structure": "a measured one from the Crystallography Open Database"}, "notes_on_the_results": {"notes": ["Band gap by G₀W₀: 5.33 eV with VASP's runs in place of those of our DFT code, against 5.30 from our DFT code alone.", "G₀W₀ was repeated only on a coarser k-mesh and with the smaller bases, with no estimate of the repeat's own error. The corrections for finer meshes and for the largest basis are our DFT code's in both results, and are unchecked."]}, "run_times": {"this_calculation": ["VASP, G₀W₀@r²SCAN quasiparticle energies with their ground state, 2 runs (36 atoms, 2 k-points): 21 min (1,296 bands, 105 eV screening cutoff) and 30 min (1,216 bands, 100 eV screening cutoff) on 16 vCPUs (AMD EPYC).", "VASP, G₀W₀@r²SCAN quasiparticle energies with their ground state (36 atoms, 2 k-points, 2,400 bands, 165 eV screening cutoff): 36 min on 60 vCPUs (AMD EPYC).", "Together these used 49 vCPU-hours."]}}